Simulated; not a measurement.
{"formula": "YCo2Sn2", "space_group": "P2_1/m", "property": "core-level shift in X-ray photoemission", "of": {"line": "Y 3d", "reference": "yttrium, in space group 194"}, "method": {"name": "r²SCAN without spin–orbit coupling, with a core electron lifted to the Fermi level on one atom in a supercell of 40 atoms, and the valence electrons relaxed (ΔSCF). Our own script subtracts the reference crystal's result", "program": "VASP 6.6.1", "known_error": "Our only tests on magnets were ten lines of Fe, Co, Ni, NiO, Co₃Sn₂S₂, CuBi₂O₄ and VN (to which r²SCAN gives moments), of which divalent Cu's lay 1.5 eV below the measured one, and the others from 0.7 below to 0.4 above, while in ionic oxides without moments most lines were about 1 eV too high."}, "notes": ["A positive shift is a higher binding energy than the reference's. The initial-state part is from the level's depth in the ground state, and the screening part is positive where the hole is screened less well than in the reference. Satellites, vibrations and surfaces are left out.", "The level's depth is from the crystal's own cell, and the screening part from two runs of the supercell with the same settings, with the hole and without. There the hole's atom is a species of its own, and the others may have softer PAW files.", "The reference was calculated at its measured structure.", "The remaining notes are on the crystal's structure and ground state.", "r²SCAN puts the magnetic metals Cr, Fe and Co too low in energy beside many of their compounds, so one that has been made can seem unstable, most of all where that element is among its competing phases.", "r²SCAN can give a metal moments that are too large, or that the real one lacks, and can choose the wrong order."], "values": {"binding_energy_from_the_fermi_level_eV": 156.56, "binding_energy_shift_eV": 0.76, "initial_state_part_eV": 0.55, "screening_part_eV": 0.2, "counted_from": "the Fermi level", "reference_counted_from": "the Fermi level"}, "structure": {"cell": {"a": 4.4, "b": 4.391, "c": 10.025, "beta": 92.55}, "sites": [["Y", "2e", 0.2424, 0.25, 0.2649], ["Co", "2e", 0.2279, 0.25, 0.8732], ["Co", "2e", 0.7269, 0.25, 0.4999], ["Sn", "2e", 0.2441, 0.25, 0.6285], ["Sn", "2e", 0.744, 0.25, 0.0001]], "relaxed_in": "r²SCAN", "starting_structure": "a guess, made by putting other elements into a known structure and scaling its cell"}, "ground_state": {"method": "r²SCAN", "program": "our DFT code", "energy_above_hull_meV_per_atom": 179, "magnetic_order": "antiferromagnetic"}, "notes_on_the_results": {"notes": ["The spins were started in the crystal's antiferromagnetic order. The reference, yttrium, is calculated with no moments allowed, so any shift includes what the moments themselves do.", "The remaining notes are on the crystal's structure and ground state.", "The crystal's relaxation began in space group P4/nmm with 10 atoms in the primitive cell, and didn't keep that symmetry."]}, "run_times": {"this_property": ["VASP, r²SCAN ground state with its core levels, 2 runs: 54 s (2 atoms, 3,888 k-points) and 2.2 h (20 atoms, 240 k-points, spin-polarised) on 16 vCPUs.", "VASP, r²SCAN ΔSCF core-level binding energy from a ground state and a core-hole run, 2 runs: 9.4 min (36 atoms, 3×3×3 k-mesh) and 21 min (40 atoms, 36 k-points, spin-polarised) on 16 vCPUs (AMD EPYC).", "Together these used 43 vCPU-hours.", "Its runs, timed or not, include those on its reference."]}}